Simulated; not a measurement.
{"formula": "RbAuI3", "space_group": "C2/m", "property": "the gap and the moments in a hybrid functional", "method": {"name": "a hybrid functional, starting from the crystal as relaxed in r²SCAN+rVV10", "program": "dft", "settings": {"hybrid": "PBE0"}, "run_in": "PBE0", "as_run": ["The DFT code calculated the crystal as relaxed in r²SCAN+rVV10, with no atom moved, in PBE0, which has 25% exact exchange at every range, with the rest of exchange and correlation from PBE."], "in_general": "Bands and any moments are made self-consistent in the hybrid from the ground state's magnetic order, with atoms held and without spin–orbit coupling. The less a crystal screens, the more exact exchange it needs. In our tests against 125 nonmagnetic solids' measured gaps, HSE06 was mostly nearer where PBE0 gave under 5 eV, which averaged 0.5 too wide. PBE0 was nearer above. Beyond 6.5 eV both fell short. The DFT code gives the levels and the moments, and our own scripts find the band edges among them.", "caveats": ["Spin–orbit coupling, which is left out, may narrow this gap. In our tests on 207 iodides, pooled over methods from PBE and r²SCAN to hybrids and G₀W₀, it took 0.2 eV off the gap in the median, and up to 0.5."]}, "notes": ["The DFT code calculated the crystal as relaxed in r²SCAN+rVV10, with no atom moved, in PBE0, which has 25% exact exchange at every range, with the rest of exchange and correlation from PBE."], "structure": {"cell": {"a": 13.411, "b": 7.923, "c": 8.559, "beta": 119.11}, "sites": [["Rb", "4i", 0.2265, 0, 0.7223], ["Au", "2a", 0, 0, 0], ["Au", "2d", 0, 0.5, 0.5], ["I", "4i", 0.2221, 0, 0.1485], ["I", "8j", 0.0355, 0.2625, 0.3094]], "relaxed_in": "r²SCAN+rVV10", "starting_structure": "a measured one from the Crystallography Open Database"}, "values": {"band_gap_by_PBE0_in_eV": 1.37}, "notes_on_the_results": {"notes": ["Band gap (PBE0): 1.37 eV, indirect, from a point near k = (0.67, 0, −0.44) to the zone-boundary point k = (0.5, 0.5, 0). The least direct gap is 1.48 eV, at a point near k = (0.01, 0.48, 0). Spin–orbit coupling, which is left out, may narrow this gap. In our tests on 207 iodides, pooled over methods from PBE and r²SCAN to hybrids and G₀W₀, it took 0.2 eV off the gap in the median, and up to 0.5. r²SCAN+rVV10's own gap is 0.58 eV, from a point near k = (0.67, 0, −0.44) to a point near k = (0, 0.5, 0), and its least direct gap is 0.65 eV. Here k is in the reciprocal axes of the conventional cell."]}, "run_times": {"this_calculation": ["PBE0 single point (10 atoms, 48 k-points): 33 s on 32 vCPUs (AMD EPYC).", "PBE0 single point with band energies (10 atoms, 48 k-points, bands at 9 k-points): 32 s on 32 vCPUs (AMD EPYC).", "Together these used 35 vCPU-minutes."]}}